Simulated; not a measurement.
{"property": "capture of carriers at a defect's level", "host": "monoclinic HfO₂", "formula": "HfO2", "space_group": "P2_1/c", "defect": "La on a site of Hf", "symbol": "La_Hf", "level": "(0/-1)", "series": ["Capture at the levels of La_Hf in monoclinic HfO₂", "Capture at the (0/-1) level of La_Hf in monoclinic HfO₂, alone and with a neighbouring defect", "Capture at the (0/-1) level of defects on a site of Hf in monoclinic HfO₂", "Capture at the (0/-1) level of La on a cation's site, in several hosts"], "method": "Every value is calculated by DFT, and not measured, in our plane-wave PAW DFT code. Each is under its method's name: the screened hybrid HSE06; DD-r²SCAN, which is r²SCAN with a share of 1/ε∞ = 0.22 of unscreened exact exchange; the middle-range hybrid HISS; or plain r²SCAN, whose gap is too narrow. The cell has 144 sites, on r²SCAN's lattice, with one mean-value k-point and smooth cutoffs centred on 510 eV (HSE06 and HISS) and 540 eV (DD-r²SCAN and r²SCAN). Each charge's start came from a search of many sites, shapes and spins in r²SCAN and HSE06, on an earlier build. HSE06 relaxed those starts. To find two states that a downhill path joins, one charge's structure is then given the other charge and relaxed. Each method relaxed both states at those spins, and followed each along the line through the minima, with closed shells kept unpolarised. Lower electronic states were searched for at both minima's structures, and not at the other points. The points take a looser SCF tolerance than the default, which moved a test's energy by under 0.2 meV. Where the carrier leaves its orbital on the defect, the difference of the two curves is extended as a straight line. Levels have Kumagai and Oba's correction (Phys. Rev. B 89, 195205), and count from that method's own band edges. The ions beyond the cell are added, as a second vibration that a point charge displaces, to the relaxation energies, Huang–Rhys factors, light, barriers and cross-sections. Cross-sections follow Alkauskas, Yan and Van de Walle (Phys. Rev. B 90, 075202), on each method's anharmonic curves. All take HSE06's electron–phonon coupling with the bands within 26 meV of the edge, uncorrected for the cell's charge, and a point charge's Sommerfeld factor at HSE06's harmonic mean mass. That analysis is by our own code. There is no spin–orbit coupling, dispersion term, vibrational entropy or narrowing of the gap by vibrations.", "lab_check": {"result": "This kind missed most of the marks that were set before it was compared with measurements. Only its levels passed. The figures are HSE06's, mostly for Si, Ge and GaN, and no gate oxide or silicon nitride was checked.", "levels": "Passed in HSE06 and DD-r²SCAN, and missed in the other two. 55 of 57 were found, and missed by 0.13 eV on average (10% of the gap), and by up to 0.67. DD-r²SCAN's missed by 0.13, HISS's by 0.18 and r²SCAN's by 0.28. Differences within a host missed by 0.14 eV, which is 90% of their mean size, though those over 0.2 eV had the right sign in 93% of pairs. The only three in oxides (Ga₂O₃ and ZnO) were all about 0.4 eV too shallow (34 to 71% of their depth). HSE06's gaps of GaN and AlN are 8% too narrow, and the other hybrids' 5 to 16% too wide. Oxides' gaps may be further off.", "relaxation_energies": "Missed. 20 were too large by 0.17 eV on average (53% of the measured mean), as an offset and not a factor, and the other hybrids' were larger still. In GaN about 0.07 eV of that comes from how the measured ones are defined. Changes within a host were good to 28%, and those over 0.1 eV had the right sign in 96% of pairs. Ten phonon energies were 37% too low, largely as they leave out the ions beyond the cell.", "light": "Missed. All 16 energies were too low, by 0.45 eV on average (17%; DD-r²SCAN's missed by 12% and HISS's by 11%) and by up to 1.3 in ZnO, though changes over 0.2 eV within a host all had the right sign. Ten widths in GaN were within 11% on average, but their order was unreliable.", "cross_sections": "Missed badly. 30 of 44 got a value. The 16 that release under three times their relaxation energy were off by a median factor of 10, and by up to 10⁵. The other 14 were off by a median factor of about 6,000, and by up to 10¹⁰ or more, nearly all too low, as were all 7 at attractive centres.", "barriers": "Missed. The cross-sections' own had a value for only 11, which missed by 0.02 eV on average, or as much as their size. Of the 16 classical barriers on the curves, 8 were under 0.1 eV, and the rest were 0.12 to 2.3 eV. So a high barrier or a small cross-section here doesn't show that the real capture is slow."}, "known_error": "A random sample, of 69 levels of 25 defects, was repeated in HSE06 in a cell about twice as large, at one k-point. In gaps over 2 eV the levels moved by 0.3% of the gap on average, the relaxation energies by 1.5% of their mean and the barriers by 5% of theirs. In narrower gaps those were 1.3%, 7% and 27%, the last mostly in a few cases. Cross-sections typically moved under twofold, but at worst by over 10⁵ (in Ge). By the later, fuller set of those repeats, about one in nine distances between the minima, and one in seven Huang–Rhys factors, moved by 10% or more. Searching 26 crossings in all coordinates changed their barriers by about 20% of their mean, and lowered 5 by over 0.1 eV. In a small cell, VASP's HSE06 repeated 172 sums of the two relaxation energies to 0.3% of their mean in the wider gaps, and to 0.5% in the narrower. In one more it ended in another electronic state, and was 55% higher. A barrier that rests on an extended curve is rough. Searching 61 defects again, with three times the random moves, found a lower state at 7 of their 183 stable charges (4%).", "definitions": "Q is the mass-weighted distance along the straight line from the higher charge's minimum (x = 0) to the lower's (x = 1). A charge's relaxation energy is its energy at the other's structure above its own minimum. Its phonon energy is from the cell's curvature along Q about that minimum, and its Huang–Rhys factor counts the phonons in its relaxation. A barrier on the curves is the least classical energy at which the two states meet, with the carrier at its band's edge. Tunnelling or a crossing off the line can make a real activation energy far lower, and a repulsive centre's field adds to it. Marcus's is (released − λ)²/4λ, for the mean relaxation energy λ, where the two are within twofold. A capture is inverted if it releases more than the final charge's relaxation energy. Light's energies are vertical ones, between the level and that band's edge. They're given where they lie in the gap and both charges keep the carrier on the defect, and don't show that it glows. A width is at half height, for a Gaussian. It takes one vibration along the line for all those in the cell, and so is narrower than they would give wherever soft and stiff ones both take part. A cross-section is for direct capture by many phonons alone, into one final structure, and is the coefficient over √(3kT/m), with the density-of-states mass. It leaves out capture through excited or hydrogen-like states, other vibrations, Auger capture and light, so a real one can be far larger. The carrier is taken to be in its band, though many oxides trap holes by themselves. A host's atom between the sites, with an empty site beside it, has sometimes just swung aside by about 1 Å, with its bonds whole. A small v is a vacancy.", "notes_with_values_in_HSE06_unless_they_name_another_method": ["In this host HSE06 traps a hole with no defect, about 0.11 eV from its band's edge. So a defect binds one only by as much as its level is deeper than that."], "band_gap_eV": {"HSE06": 5.72, "DD-r²SCAN": 6.58, "HISS": 6.58, "r²SCAN": 4.59}, "level_above_valence_band_eV": {"HSE06": 0.76, "DD-r²SCAN": 1.2, "HISS": 1.18, "r²SCAN": 0.16}, "distance_between_the_minima_u½Å": {"HSE06": 3.59, "DD-r²SCAN": 3.71, "HISS": 3.62, "r²SCAN": 3.23}, "longest_move_of_an_atom_Å": {"HSE06": 0.24, "DD-r²SCAN": 0.26, "HISS": 0.26, "r²SCAN": 0.2}, "part_of_each_relaxation_energy_from_ions_beyond_the_cell_eV": 0.28, "states": [{"charge": 0, "net_spin_μB": 1, "structure_in_HSE06": "One La lies on a 7-fold site of Hf, with 7 O at 2.23 to 2.44 Å.", "relaxation_is_a_rough_one_from_an_extended_curve_in": "HSE06, DD-r²SCAN and r²SCAN", "relaxation_energy_eV": {"HSE06": 1.08, "DD-r²SCAN": 1.22, "HISS": 1.29, "r²SCAN": 0.69}, "phonon_energy_meV": {"HSE06": 26, "DD-r²SCAN": 26, "HISS": 28, "r²SCAN": 21}, "Huang_Rhys_factor": {"HSE06": 34.0, "DD-r²SCAN": 39.0, "HISS": 39.0, "r²SCAN": 23.0}}, {"charge": -1, "net_spin_μB": 0, "structure_in_HSE06": "One La lies on a 7-fold site of Hf, with 7 O at 2.24 to 2.43 Å.", "relaxation_energy_eV": {"HSE06": 1.55, "DD-r²SCAN": 1.63, "HISS": 1.73, "r²SCAN": 1.2}, "phonon_energy_meV": {"HSE06": 28, "DD-r²SCAN": 28, "HISS": 29, "r²SCAN": 27}, "Huang_Rhys_factor": {"HSE06": 48.0, "DD-r²SCAN": 51.0, "HISS": 52.0, "r²SCAN": 37.0}}], "electron_capture": {"reaction": "La_Hf(0) + e⁻ → La_Hf(-1)", "centre": "neutral", "energy_released_eV": {"HSE06": 4.96, "DD-r²SCAN": 5.38, "HISS": 5.39, "r²SCAN": 4.43}, "Marcus's_barrier_eV": {"HSE06": "over 2.5", "DD-r²SCAN": "over 2.5", "HISS": "over 2.5", "r²SCAN": "over 2.5"}, "emitted_light_eV": {"HSE06": 3.41, "DD-r²SCAN": 3.74, "HISS": 3.66, "r²SCAN": 3.23}, "its_width_at_0_K_eV": {"HSE06": 0.61, "DD-r²SCAN": 0.62, "HISS": 0.64, "r²SCAN": 0.56}, "doubts_on_the_cross_section": "In HSE06 the capture releases over three times its relaxation energy, where one vibration gives far too little, and other routes usually take over.", "direct_multiphonon_cross_section_at_300_K_cm²": {"HSE06": "under 1e-24", "DD-r²SCAN": "under 1e-24", "HISS": "under 1e-24", "r²SCAN": "under 1e-24"}, "in_HSE06": {"coupling_eV_per_u½Å": 0.023, "coupling_taken_at": "La_Hf(0)", "Sommerfeld_factor_at_300_K": 1.0}}, "hole_capture": {"reaction": "La_Hf(-1) + h⁺ → La_Hf(0)", "centre": "attractive", "energy_released_eV": {"HSE06": 0.76, "DD-r²SCAN": 1.2, "HISS": 1.18, "r²SCAN": 0.16}, "barrier_rests_on_an_extended_curve_in": "HSE06, DD-r²SCAN and r²SCAN", "barrier_on_the_curves_eV": {"HSE06": 0.03, "DD-r²SCAN": 0.0, "HISS": 0.0}, "Marcus's_barrier_eV": {"HSE06": 0.06, "DD-r²SCAN": 0.01, "HISS": 0.02, "r²SCAN": 0.16}, "absorbed_light_that_frees_the_carrier_eV": {"HSE06": 2.31, "DD-r²SCAN": 2.84, "HISS": 2.91, "r²SCAN": 1.35}, "doubts_on_the_cross_section": "A value over 1.4e-14 cm² passes what s-wave scattering allows at 300 K, so it only shows that the capture is very fast.", "direct_multiphonon_cross_section_at_300_K_cm²": {"HSE06": 5.4e-14, "DD-r²SCAN": 1.6e-13, "HISS": 1.5e-13, "r²SCAN": 1.9e-15}, "its_range_among_the_hybrids_in_decades": 0.5, "in_HSE06": {"coupling_eV_per_u½Å": 0.014, "coupling_taken_at": "La_Hf(0)", "Sommerfeld_factor_at_300_K": 15.0, "coefficient_at_300_K_cm³_per_s": 3.6e-07, "cross_section_cm²": {"150 K": 9.6e-14, "450 K": 3.8e-14}, "its_activation_energy_near_300_K_eV": -0.02}}, "agreement_between_methods": {"the_level_lies": {"in the gap's lower half": "HSE06, DD-r²SCAN, HISS and r²SCAN"}, "the_lower_barrier_on_the_curves_is": {"the hole's": "HSE06, DD-r²SCAN, HISS and r²SCAN"}, "the_electron's_capture_is": {"inverted": "HSE06, DD-r²SCAN, HISS and r²SCAN"}, "the_hole's_capture_is": {"not inverted": "HSE06, DD-r²SCAN, HISS and r²SCAN"}, "range_of_λ_among_the_hybrids_as_percent_of_its_mean": 14}, "atoms_in_HSE06": {"orbital_that_takes_the_carrier": "By Löwdin's projections at x = 0.5 and one k-point, which can make like atoms differ, it has 39% on O3 (mostly p) and 33% on O8 (mostly p), and 8% on the half of the atoms that is furthest from the defect.", "bonds_and_near_distances_that_change_most_Å_from_0_to_-1": ["O3–O8 2.10 → 2.42", "O10–Hf2 2.097 → 2.216", "O3–La1 2.352 → 2.236", "O8–Hf2 2.457 → 2.343", "Hf3–O8 2.190 → 2.077", "Hf1–O9 2.063 → 2.139", "Hf2–O3 2.037 → 1.968"], "columns": "atom | place at x = 0, in Å from the defect's middle | move to x = 1, in Å | moments at x = 0 and 1, in μB | Bader charges likewise", "nearest_atoms": ["La1 | 0.00 0.00 0.00 | 0.08 0.03 0.00 | 0.04 0.00 | 2.19 2.17", "O1 | -1.10 1.81 0.71 | 0.01 0.02 0.01 | 0.00 0.00 | -1.34 -1.35", "O2 | 0.90 -1.50 1.50 | 0.01 -0.01 0.01 | 0.00 0.00 | -1.40 -1.40", "O3 | -2.09 -0.98 -0.44 | 0.24 -0.03 0.02 | 0.46 0.00 | -1.07 -1.35", "O4 | -0.69 0.77 -2.13 | 0.00 0.02 0.00 | 0.01 0.00 | -1.35 -1.35", "O5 | 1.31 -1.56 -1.30 | 0.03 -0.01 -0.02 | 0.00 0.00 | -1.40 -1.40", "O6 | 1.74 1.28 -1.11 | 0.06 0.03 -0.03 | 0.01 0.00 | -1.40 -1.40", "Hf1 | -2.38 -0.27 -2.39 | -0.01 -0.06 0.12 | 0.00 0.00 | 2.74 2.75", "Hf2 | -2.83 -2.63 0.50 | 0.01 0.11 -0.11 | 0.00 0.00 | 2.76 2.76", "O9 | -3.03 1.19 -3.71 | 0.00 -0.02 0.04 | 0.00 0.00 | -1.40 -1.41", "O10 | -3.88 -4.06 1.61 | 0.00 0.01 -0.02 | 0.00 0.00 | -1.41 -1.41", "Hf3 | -4.58 -2.95 -2.69 | -0.01 0.04 0.03 | 0.02 0.00 | 2.76 2.76"]}, "curves_in_HSE06": {"columns": "x | Q in u½Å | the cell's energy in eV above its own minimum, of La_Hf(0) | of La_Hf(-1). Brackets mark a point that the curve leaves out, as one charge's electrons are changing their state there or before it, and a dash one that wasn't obtained.", "points": ["-1.07 | -3.85 | 1.421 | 5.843", "-0.73 | -2.62 | 0.621 | 3.982", "0.00 | 0.00 | 0.000 | 1.268", "0.25 | 0.90 | 0.061 | 0.704", "0.50 | 1.79 | 0.227 | 0.309", "0.75 | 2.69 | 0.465 | 0.077", "1.00 | 3.59 | (0.617) | 0.000", "1.34 | 4.80 | (0.750) | 0.137", "1.71 | 6.12 | (1.198) | 0.599", "2.08 | 7.45 | (1.980) | 1.402", "2.47 | 8.85 | (3.158) | 2.603"]}, "host_crystal": {"primitive_cell_Å": ["5.1136 0.0000 -0.0068", "0.0000 5.1816 0.0000", "-0.8647 0.0000 5.2237"], "supercell_matrix": [[-1, 2, -1], [1, 2, 1], [2, -1, -1]], "nearest_image_Å": 12.4, "means_over_directions_in_r²SCAN": {"optical_permittivity": 4.55, "static_permittivity": 17.6, "mean_longitudinal_optical_phonon_meV": 83}, "masses_of_one_band_and_valley_in_HSE06": {"electron": {"density_of_states": 1.6, "harmonic_mean": 1.3}, "hole": {"density_of_states": 3.1, "harmonic_mean": 2.7}}}, "run_times": ["HSE06 relaxation and search for lower electronic states in our DFT code, 3 runs (144 atoms): 32 to 41 s each on one H200.", "HSE06 in our DFT code: both charges' relaxations, the points of both curves, and the searches for lower electronic states (144 atoms): 255 s on one H100.", "HSE06 relaxation of the perfect supercell, and band edges in the primitive cell, in our DFT code (144 atoms): 19 s on one H200.", "HSE06 electron–phonon couplings with the band edges in our DFT code (144 atoms): 100 s on one H200.", "DD-r²SCAN in our DFT code: both charges' relaxations, the points of both curves, and the searches for lower electronic states (144 atoms): 335 s on one H200.", "DD-r²SCAN relaxation of the perfect supercell, and band edges in the primitive cell, in our DFT code (144 atoms): 17 s on one H200.", "HISS in our DFT code: both charges' relaxations, the points of both curves, and the searches for lower electronic states (144 atoms): 264 s on one H200.", "HISS relaxation of the perfect supercell, and band edges in the primitive cell, in our DFT code (144 atoms): 49 s on one H200.", "r²SCAN in our DFT code: both charges' relaxations, the points of both curves, and the searches for lower electronic states (144 atoms): 693 s on 32 vCPUs (AMD EPYC).", "r²SCAN relaxation of the perfect supercell, and band edges in the primitive cell, in our DFT code (144 atoms): 20 s on 32 vCPUs (AMD EPYC)."]}